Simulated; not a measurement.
{"formula": "ZnTaO3F", "space_group": "P-1", "property": "relaxed structure and formation energy", "method": {"name": "r²SCAN", "program": "dft", "known_error": "On oxides and halides in our tests, it missed measured formation enthalpies by 0.07 eV per atom and volumes by 1% on average. Its competing phases and elements may have used any of our builds. Put on one zero, their energies agreed within 0.13 meV per atom in nine of ten, but about one magnetic run in fifty ended in another state."}, "notes": ["A learned potential took the relaxation's first steps, and DFT finished it. No distortion of lower symmetry was looked for, except any that an order of spins or orbitals brings, so the crystal may be unstable against one.", "The values with spin–orbit coupling rest on a further run, with no atom moved. All the others leave it out.", "The hull is built from a list of measured and predicted phases of these elements, in the same method. Most of those were relaxed by a learned potential and then loosely by DFT, which in a few left the potential's cell as it was.", "In our tests the cohesive energies of 22 transition metals missed by 0.4 eV per atom on average, and a compound carries its elements' errors in proportion.", "A label such as O1 counts that element's sites, in the structure's order.", "The formation energy is relative to hcp Zn, bcc Ta, O₂ molecules and F₂ molecules.", "Our list of phases has no other structure of this formula, so none was compared.", "In a wide-gap oxide of Ti, V, Nb, Ta, Mo or W, the gap in r²SCAN is typically 0 to 15% below the measured edge of absorption, by our tests."], "values": {"formation_energy_eV_per_atom": -2.71, "energy_above_hull_meV_per_atom": 33, "cohesive_energy_eV_per_atom": 5.85, "band_gap_eV": 4.74, "gap_is_direct": false, "least_direct_gap_eV": 4.91, "density_g_per_cm3": 6.81, "volume_Å3_per_atom": 12.74, "magnetic_order": "none", "formation_energy_with_spin_orbit_eV_per_atom": -2.707, "band_gap_with_spin_orbit_eV": 4.72, "least_direct_gap_with_spin_orbit_eV": 4.89, "dimensions_of_bonding": 3, "is_polar": false, "nearest_neighbours_Å": {"Ta–O": 1.79, "Zn–O": 1.86, "Zn–F": 2.05}, "neighbours": {"Zn": "3 O (1 at 1.86, 1 at 1.94 and 1 at 2.06 Å) and 2 F at 2.05 and 2.61 Å [distorted ZnO₃F₂ square pyramid]", "Ta": "5 O (4 at 1.79 to 1.99 and 1 at 2.30 Å) and 1 F at 2.08 Å [TaO₅F octahedron, uneven bonds, angles 74 to 106°]", "O1": "1 Ta at 1.90 Å and 2 Zn at 1.94 and 2.06 Å", "O2": "1 Ta at 1.79 Å and 1 Zn at 1.86 Å (Ta–O–Zn 153°)", "O3": "3 Ta (1 at 1.97, 1 at 1.99 and 1 at 2.30 Å, the nearest two 147° apart)", "F": "2 Zn at 2.05 and 2.61 Å and 1 Ta at 2.08 Å"}, "shortest_distances_of_other_pairs_Å": {"Zn–Zn": 2.88, "Ta–Ta": 3.4, "Zn–Ta": 3.42}, "lowest_mixture_of_other_formulas": [{"formula": "ZnTa2O6", "space_group": "Pbcn", "share_of_atoms": 0.75, "formation_energy_eV_per_atom": -2.794, "structure_is_from": "the Materials Project"}, {"formula": "ZnF2", "space_group": "P4_2/mnm", "share_of_atoms": 0.25, "formation_energy_eV_per_atom": -2.591, "structure_is_from": "the Materials Project"}], "energy_above_that_mixture_meV_per_atom": 33}, "structure": {"cell": {"a": 3.788, "b": 6.655, "c": 6.503, "alpha": 69.05, "beta": 88.51, "gamma": 87.3}, "sites": [["Zn", "2i", 0.1253, 0.3488, 0.2076], ["Ta", "2i", 0.2494, 0.1603, 0.7856], ["O", "2i", 0.212, 0.384, 0.9021], ["O", "2i", 0.2431, 0.3097, 0.4955], ["O", "2i", 0.2504, 0.9191, 0.1417], ["F", "2i", 0.2679, 0.8665, 0.739]], "relaxed_in": "r²SCAN", "before_relaxation": {"source": "a calculated one from the Open Quantum Materials Database", "space_group": "P-1", "cell": {"a": 3.739, "b": 6.46, "c": 6.606, "alpha": 67.71, "beta": 88.4, "gamma": 86.41}, "sites": [["Zn", "2i", 0.201, 0.3526, 0.1973], ["Ta", "2i", 0.2467, 0.1654, 0.7793], ["O", "2i", 0.2271, 0.3989, 0.8899], ["O", "2i", 0.2483, 0.3195, 0.4888], ["O", "2i", 0.2493, 0.9215, 0.1431], ["F", "2i", 0.2723, 0.8556, 0.7456]]}}, "notes_on_the_results": {"notes": ["Through its 3 O and 2 F, Zn shares an edge with 1 Zn, and corners with 2 Zn (Zn–F–Zn 108°) and 5 Ta. Through its 5 O and 1 F, Ta shares edges with 2 Ta, and corners with 5 Zn and 2 Ta (Ta–O–Ta 147°).", "No moments survive from a start with parallel spins.", "The band gap is indirect, from a point near k = (0.51, 0.39, −0.1) to the zone-boundary point k = (0, 0.5, 0.5). The least direct gap lies at the zone-boundary point k = (0, 0.5, 0). Here k is in the reciprocal axes of the conventional cell."]}, "run_times": {"relaxation_and_ground_state": ["The learned potential PET-MAD, first guess at the structure, which DFT may not use (12 atoms): 12 s on 4 vCPUs (AMD EPYC).", "r²SCAN single point, 2 runs (12 atoms): 11 s (54 k-points, spin-polarised) and 11 s (48 k-points) on 4 vCPUs (AMD EPYC).", "r²SCAN single point (12 atoms, 250 k-points): 9 s on 16 vCPUs (AMD EPYC).", "r²SCAN relaxation (12 atoms, 54 k-points, 8 steps): 8 s on 16 vCPUs (AMD EPYC).", "r²SCAN single point with band energies (12 atoms, 54 k-points, bands at 240 k-points): 10 s on 16 vCPUs (AMD EPYC).", "r²SCAN single point with band energies (12 atoms, 54 k-points, bands at 90 k-points): 15 s on 4 vCPUs (AMD EPYC).", "r²SCAN+SOC single point with band energies (12 atoms, 48 k-points, bands at 14 k-points): 12 s on 16 vCPUs (AMD EPYC).", "Together these used 14 vCPU-minutes."]}}